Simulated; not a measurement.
{"formula": "Mn3Si", "space_group": "Fm-3m", "property": "plasma frequency and Fermi velocity", "method": {"name": "r²SCAN", "program": "The DFT code and BoltzTraP2 26.3.1", "known_error": "In our tests on 28 metals, its plasma frequencies missed the measured ones by 13% in the median and were mostly too high, most of all in the magnets Fe and FeSn, at 1.7 and 2.6 times the measured."}, "notes": ["BoltzTraP2 interpolated the bands from 165 irreducible k-points. The sums over the Fermi surface are at 300 K, without spin–orbit coupling. The plasma frequency is Drude's, unscreened. All electrons are taken to have one mean free path λ, which isn't calculated. Correlations that make electrons heavier are left out.", "These are the figures of the magnetic order that is given, and can change much with that order.", "The remaining notes are on the crystal's structure and ground state.", "A real form can lie above another if it is made at high pressure or temperature. DFT can also misrank two forms, as r²SCAN puts rutile above anatase, and hcp Co above bcc.", "r²SCAN can give a metal moments that are too large, or that the real one lacks, and can choose the wrong order.", "r²SCAN's large moments on Mn made several metals' volumes over 5% too large in our tests."], "caution": "The crystal's structure or ground state is in some doubt; see the notes after the results.", "values": {"plasma_frequency_eV": 3.2, "rms_fermi_velocity_1e5_m_per_s": 2.94, "resistivity_times_mean_free_path_1e-16_ohm_m2": 14.7, "spin_polarisation_of_current_percent": 100}, "structure": {"cell": {"a": 5.645}, "sites": [["Mn", "4a", 0, 0, 0], ["Mn", "8c", 0.25, 0.25, 0.25], ["Si", "4b", 0.5, 0.5, 0.5]], "relaxed_in": "r²SCAN", "starting_structure": "a measured one from the Crystallography Open Database"}, "ground_state": {"method": "r²SCAN", "program": "dft", "energy_above_hull_meV_per_atom": 80, "magnetic_order": "ferrimagnetic"}, "notes_on_the_results": {"notes": ["The mean plasma frequency is 3.20 eV for the majority spin and 0.00 eV for the minority spin, which add in squares. In these sums the two spins have 0.51 and 0.00 states per eV and atom. With one relaxation time, the current's spin polarisation is 100%, in favour of the majority spin.", "The remaining notes are on the crystal's structure and ground state.", "The crystal lies 80 meV per atom above another structure of this formula, one from our own calculations in space group I4/mmm."]}, "run_times": {"this_property": ["r²SCAN single point with band energies, 3 runs (4 atoms, 17×17×17 k-mesh, spin-polarised): from 33 s (bands at 165 k-points) to 56 s (bands at 72 k-points) on 4 vCPUs (Intel Xeon), summing to 2.2 min.", "BoltzTraP2, band interpolation and Boltzmann transport, 2 runs (4 atoms, 8 bands): 5 s (72 irreducible k-points) and 6 s (165 irreducible k-points) on 4 vCPUs (AMD EPYC).", "Together these used 9.5 vCPU-minutes."]}}